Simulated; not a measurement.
{"formula": "CaNiOTe", "space_group": "P2_1/m", "property": "phonon spectrum", "method": {"name": "harmonic phonons by finite displacements in r²SCAN", "program": "Our DFT code for the forces and phonopy 4.13 for the dynamical matrices, with our own scripts for the force constants, their interpolation and the sums", "known_error": "In our tests of r²SCAN, 11 of 136 crystals with a measured structure had an imaginary mode, and in 7 crystals whose lowest mode was at 20i to 73i cm⁻¹, VASP's lay within 9 cm⁻¹ of it. Those tests had phonopy's usual interpolation, and not this one, which hasn't been tested against measurement. It's least sure for the softest sound waves, which it can make too stiff or too soft, above all in layers, chains or molecules."}, "notes": ["The force constants are from frozen waves at 8 distinct wavevectors, on a superlattice that is at least 8 Å across.", "The LO–TO splitting is from Born charges and ε∞ found by perturbation theory in our DFT code with PBEsol+U, on the crystal as relaxed in PBEsol+U, with a U of 6.2 eV on Ni, so the longitudinal modes and the highest frequency are less sure than the rest.", "The optical frequencies at Γ are without the shift of the longitudinal modes.", "The zone's boundary is listed only where a wave doubles the cell.", "A negative frequency is an imaginary one.", "Wavevectors q are in the reciprocal axes of the conventional cell.", "The values leave out spin–orbit coupling.", "The remaining notes are on the crystal's structure and ground state.", "r²SCAN can choose the wrong magnetic order, or give one to a crystal that really has none."], "caution": "Some of these results are doubtful; see the notes after them.", "structure": {"cell": {"a": 4.052, "b": 4.509, "c": 8.083, "beta": 90}, "sites": [["Ca", "2e", 0.2486, 0.25, 0.4464], ["Ni", "2e", 0.7269, 0.25, 0.8254], ["O", "2e", 0.7485, 0.25, 0.5838], ["Te", "2e", 0.7444, 0.25, 0.1407]], "relaxed_in": "r²SCAN", "starting_structure": "a calculated one from the Open Quantum Materials Database"}, "values": {"has_imaginary_modes": true, "most_imaginary_frequency_cm-1": -55, "most_imaginary_at": "Γ", "highest_frequency_cm-1": 553, "optical_frequencies_at_gamma_cm-1": [-55, 40, 64, 66, 92, 96, 114, 120, 124, 182, 184, 216, 239, 249, 279, 351, 368, 435, 451, 457, 479], "highest_longitudinal_frequency_at_gamma_cm-1": 537, "frequencies_at_zone_boundary_cm-1": {"q = (0, 0, 1/2)": [-51, -13, 56, 57, 58, 62, 72, 72, 85, 127, 128, 133, 148, 168, 225, 240, 266, 279, 350, 369, 435, 451, 488, 553], "q = (1/2, 1/2, 0)": [-49, -49, 22, 22, 83, 83, 107, 107, 123, 123, 160, 160, 197, 197, 217, 217, 359, 359, 367, 367, 448, 448, 486, 486], "q = (1/2, 1/2, 1/2)": [-42, -42, -11, -11, 83, 83, 114, 114, 124, 124, 159, 159, 200, 200, 206, 206, 359, 359, 364, 364, 456, 456, 486, 486], "q = (1/2, 0, 1/2)": [30, 53, 58, 75, 85, 85, 96, 97, 119, 121, 155, 157, 213, 213, 213, 213, 279, 279, 377, 380, 443, 443, 449, 454], "q = (1/2, 0, 0)": [31, 54, 77, 78, 87, 87, 97, 101, 104, 117, 146, 148, 212, 212, 224, 225, 279, 280, 378, 380, 442, 443, 443, 447], "q = (0, 1/2, 1/2)": [50, 50, 69, 69, 86, 86, 92, 92, 119, 119, 162, 162, 190, 190, 217, 217, 323, 323, 364, 364, 442, 442, 504, 504], "q = (0, 1/2, 0)": [51, 51, 67, 67, 82, 82, 92, 92, 102, 102, 177, 177, 189, 189, 223, 223, 323, 323, 365, 365, 439, 439, 500, 500]}, "dispersion_cm-1": {"(ζ, 0, 0)": {"ζ = 0": [-55, 0, 0, 0, 40, 66, 92, 94, 96, 114, 122, 124, 182, 184, 216, 239, 249, 279, 368, 378, 435, 451, 458, 479], "ζ = 1/8*": [-45, 23, 30, 39, 46, 71, 91, 94, 99, 103, 132, 136, 180, 190, 218, 243, 252, 275, 367, 381, 436, 450, 450, 475], "ζ = 1/4*": [-5, 39, 58, 59, 66, 80, 91, 92, 97, 116, 137, 154, 170, 210, 227, 234, 261, 275, 364, 386, 439, 441, 449, 465], "ζ = 3/8*": [29, 51, 73, 74, 79, 87, 92, 95, 102, 126, 133, 159, 182, 220, 228, 239, 254, 289, 367, 387, 439, 441, 446, 455], "ζ = 1/2": [31, 54, 77, 78, 87, 87, 97, 101, 104, 117, 146, 148, 212, 212, 224, 225, 279, 280, 378, 380, 442, 443, 443, 447]}, "(0, ζ, 0)": {"ζ = 0": [0, 0, 0, 40, 61, 64, 66, 92, 96, 114, 120, 127, 182, 184, 216, 239, 249, 279, 351, 368, 451, 457, 463, 479], "ζ = 1/24*": [-2, 8, 16, 42, 62, 64, 66, 92, 95, 114, 120, 129, 183, 184, 216, 239, 248, 281, 352, 368, 449, 459, 462, 481], "ζ = 1/8*": [10, 24, 36, 51, 68, 69, 74, 91, 94, 112, 125, 143, 182, 186, 219, 236, 244, 296, 353, 368, 442, 457, 464, 489], "ζ = 1/4*": [29, 43, 46, 68, 73, 78, 87, 91, 92, 110, 142, 169, 180, 202, 226, 236, 237, 326, 356, 368, 434, 451, 472, 501], "ζ = 3/8*": [43, 51, 57, 72, 78, 87, 88, 92, 95, 107, 164, 176, 178, 210, 215, 229, 283, 340, 361, 367, 434, 446, 485, 507], "ζ = 1/2": [51, 51, 67, 67, 82, 82, 92, 92, 102, 102, 177, 177, 189, 189, 223, 223, 323, 323, 365, 365, 439, 439, 500, 500]}, "(0, 0, ζ)": {"ζ = 0": [-55, 0, 0, 0, 40, 64, 66, 92, 96, 114, 120, 124, 182, 196, 216, 239, 258, 279, 352, 368, 435, 451, 479, 546], "ζ = 1/8*": [-54, 3, 15, 27, 42, 63, 66, 89, 92, 116, 122, 125, 178, 191, 219, 239, 259, 279, 351, 369, 435, 451, 480, 547], "ζ = 1/4*": [-53, -4, 30, 46, 53, 62, 67, 84, 84, 122, 125, 126, 167, 182, 222, 240, 262, 279, 351, 369, 435, 451, 483, 549], "ζ = 3/8*": [-51, -11, 44, 53, 61, 65, 74, 76, 77, 127, 127, 131, 154, 172, 224, 240, 265, 279, 351, 369, 435, 451, 486, 552], "ζ = 1/2": [-51, -13, 56, 57, 58, 62, 72, 72, 85, 127, 128, 133, 148, 168, 225, 240, 266, 279, 350, 369, 435, 451, 488, 553]}}, "density_of_states": {"bin_width_cm-1": 40, "percent_of_modes": [6, 13, 18, 9, 7, 11, 3, 3, 4, 8, 1, 11, 4, 0], "percent_imaginary": 2.3}, "mean_frequency_cm-1": null, "zero_point_energy_meV_per_atom": null, "vibrational_entropy_J_per_K_mol_atoms": null, "isochoric_heat_capacity_J_per_K_mol_atoms": null}, "ground_state": {"method": "r²SCAN", "program": "our DFT code", "energy_above_hull_meV_per_atom": 198, "magnetic_order": "antiferromagnetic"}, "notes_on_the_results": {"notes": ["For the interpolation, each force constant, apart from the dipoles' part, which is summed by Ewald's method, is shared among its pair's periodic images, with weights that fall as the seventh power of their distance, and the shares are then adjusted to meet Born and Huang's conditions of rotational invariance and zero stress. That leaves the modes at the superlattice's own wavevectors as they were calculated.", "There are imaginary modes at 4 of the 8 wavevectors that were calculated. The lowest calculated mode is 55i cm⁻¹ at Γ. It has 52% of its kinetic energy on Ni and 42% on Te, and moves the atoms mostly along b. Ni moves furthest. So the crystal would distort at 0 K, unless zero-point motion prevents it. Heat can make such a structure stable, which harmonic phonons can't show.", "The sums over the modes don't count as values, since they need every mode to be real. With every imaginary mode, which is 2.3% of all, taken as a real one of the same size, the sums over the zone give a mean frequency of 211 cm⁻¹, a zero-point energy of 39.3 meV per atom, and at 298 K an entropy of 33.7 and a heat capacity of 22.2 J/(K·mol of atoms). The lowest gap in the spectrum runs from 387 to 433 cm⁻¹.", "The forces are those of its calculated antiferromagnetic order at 0 K.", "The dispersion's lines are in the reciprocal axes of the conventional cell, and run from Γ up to the wave that doubles the primitive cell. A point with * is interpolated, which is least sure for the lowest branches, and can make a real mode imaginary, or an imaginary one real. At ζ = 0 the longitudinal modes have their shift for that direction. On a superlattice under 10 Å across, a low mode with * can be off by half or more, as one was in our test of HfVGe.", "The remaining notes are on the crystal's structure and ground state.", "The crystal's relaxation began in space group P4/nmm with 8 atoms in the primitive cell, and didn't keep that symmetry.", "Without a U, the gap in r²SCAN of a compound with moments on an open d shell can be several times too narrow."]}, "run_times": {"this_property": ["Our DFT code, r²SCAN single point, 65 runs (spin-polarised): from 31 s (16 atoms, 192 k-points) to 2.0 min (32 atoms, 96 k-points) on 16 vCPUs (AMD EPYC), summing to 78 min.", "Our DFT code, PBEsol+U single point, 4 runs (16 atoms, spin-polarised): from 9 s (16 k-points, light settings) to 90 s (36 k-points) on 4 vCPUs (AMD EPYC), summing to 2.2 min.", "Our DFT code, PBEsol+U single point, 2 runs (16 atoms, spin-polarised): 14 s (140 k-points) and 15 s (128 k-points) on 16 vCPUs (AMD EPYC).", "Our DFT code, PBEsol+U search for the lowest filling of the orbitals, 2 runs (16 atoms, 12 k-points, spin-polarised, light settings): 10 to 56 s each on 4 vCPUs (AMD EPYC).", "Our DFT code, PBEsol+U relaxation (16 atoms, 64 k-points, spin-polarised, 5 steps): 26 s on 16 vCPUs (AMD EPYC).", "Our DFT code, PBEsol+U single point with band energies, 3 runs (16 atoms, 140 k-points, spin-polarised): from 20 s (bands at 30 k-points) to 53 s (bands at 137 k-points) on 16 vCPUs (AMD EPYC), summing to 96 s.", "Our DFT code, PBEsol+U DFPT permittivity and Born charges with their ground state (16 atoms, 140 k-points, 360-point k-mesh for the density and further k-points of its own for the field's response, spin-polarised): 8.3 min on 32 vCPUs (AMD EPYC).", "phonopy, phonon spectrum and thermal properties from given force constants (8 atoms): 2 s on 4 vCPUs (AMD EPYC).", "phonopy, phonon spectrum and thermal properties from given force constants (8 atoms): 23 s on 1 vCPU (Intel Xeon).", "phonopy, phonon density of states from given force constants (8 atoms): 7 s on 1 vCPU (Intel Xeon).", "phonopy, phonon dispersion from given force constants (8 atoms): 1 s on 1 vCPU (Intel Xeon).", "Together these used 26 vCPU-hours."]}}